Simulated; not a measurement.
{"formula": "LaCuMgFeO6", "space_group": "Pc", "property": "orbital make-up of the electronic states", "method": {"name": "r²SCAN+U (U = 3 eV on Cu and 2.5 eV on Fe), with Löwdin's projections of the states", "program": "our DFT code", "known_error": "In our tests on eleven compounds of Cr to Ni, VASP's U, which acts on other orbitals than our DFT code's, gave the d states 1 to 9 points more of the valence edge, in one made the lowest empty state another band's, and moved the d states' centre up by up to 0.4 eV and the anion's p down by up to 0.6 in the five where those were compared, while another choice of orbitals often changes a share by 10 to 60% of itself."}, "notes": ["Our DFT code projects the states on free atoms' orbitals, made orthogonal by Löwdin's method, and our own script averages over energy, so counts and shares are approximate.", "A shell's centre is the mean energy of the middle 80% of its filled states, over all its element's atoms, and its marks are the means around their 10% and 90% points. Its count includes its share of the bonds, so a formally empty shell has one too.", "What a shell has below the lowest energy that is counted, as in the 2s bands of N, O and F, is left out, so its count can be short.", "Energies are from the valence-band top, and states are counted down to −12 eV. A shell may have gaps between its marks, so its centre is a mean and needn't be a level. Weight in a distant band can pull a mark far out, and the centre too.", "The U lowers the filled states of the shell that it acts on and raises the empty ones, so these figures depend on its size.", "The shares of the highest filled and the lowest empty state are means over any states that are degenerate with them. Those within 0.3 eV can differ, since a flatter band nearby can outweigh that state.", "The rest of the states lies in shells that aren't named, such as most elements' outer s, or in no orbital, as between the atoms. Most metals' empty p shells aren't projected on, so their neighbours' counts and shares take in part of that weight.", "The d shell of La is wide enough to take in part of the neighbours' states, so its weight in the filled states can be too high.", "The f shell of La is empty in the free atom, so its count is mixed in from other states, and its weight in the filled states depends much on the projection.", "The remaining notes are on the crystal's structure and ground state.", "In our tests on oxides, the gap in r²SCAN with a U missed measured ones by 0.5 eV on average, and was about as often too wide as too narrow.", "r²SCAN+U can choose the wrong magnetic order, or give one to a crystal that really has none."], "caution": "The crystal's structure or ground state is in some doubt; see the notes after the results.", "structure": {"cell": {"a": 5.143, "b": 5.309, "c": 9.453, "beta": 120.58}, "sites": [["La", "2a", 0, 0.2097, 0], ["Cu", "2a", 0.2459, 0.2439, 0.7507], ["Mg", "2a", 0.4321, 0.3075, 0.4881], ["Fe", "2a", 0.7248, 0.2604, 0.2486], ["O", "2a", 0.0445, 0.4775, 0.8132], ["O", "2a", 0.0978, 0.0453, 0.3038], ["O", "2a", 0.3949, 0.5008, 0.1833], ["O", "2a", 0.4608, 0.0467, 0.6779], ["O", "2a", 0.5896, 0.2958, 0.0316], ["O", "2a", 0.7957, 0.2382, 0.4566]], "relaxed_in": "r²SCAN+U (U = 3 eV on Cu and 2.5 eV on Fe)", "starting_structure": "a calculated one from the Alexandria database"}, "values": {"filled_shells": {"La 5d": {"electrons_per_atom": 1.2, "centre_eV": -2.99, "lower_mark_eV": -5.4, "upper_mark_eV": -1.0}, "La 4f": {"electrons_per_atom": 0.2, "centre_eV": -1.95, "lower_mark_eV": -4.6, "upper_mark_eV": -0.7}, "Cu 3d": {"electrons_per_atom": 9.1, "centre_eV": -3.89, "lower_mark_eV": -5.4, "upper_mark_eV": -1.5}, "Fe 3d": {"electrons_per_atom": 5.6, "centre_eV": -5.47, "lower_mark_eV": -6.8, "upper_mark_eV": -1.8}, "O 2p": {"electrons_per_atom": 5.0, "centre_eV": -2.46, "lower_mark_eV": -5.3, "upper_mark_eV": -0.7}}, "shares_within_0.3_eV_of_the_valence_band_top_percent": {"O 2p": 77, "Fe 3d": 11, "Cu 3d": 7, "La 5d": 1, "the rest": 4}, "shares_within_0.3_eV_of_the_conduction_band_bottom_percent": {"O 2p": 58, "Cu 3d": 23, "Fe 3d": 11, "La 5d": 1, "the rest": 7}, "shares_of_the_highest_filled_state_percent": {"O 2p": 76, "Fe 3d": 13, "Cu 3d": 6, "La 5d": 1, "La 4f": 1, "the rest": 4}, "shares_of_the_lowest_empty_state_percent": {"O 2p": 56, "Cu 3d": 23, "Fe 3d": 12, "La 5d": 1, "the rest": 7}}, "ground_state": {"method": "r²SCAN+U", "program": "our DFT code", "energy_above_hull_meV_per_atom": 141, "magnetic_order": "antiferromagnetic"}, "notes_on_the_results": {"notes": ["The remaining notes are on the crystal's structure and ground state.", "The electrons with a U may settle in several states, and this is the lowest that a search found in this cell."]}, "run_times": {"this_property": ["Our DFT code, r²SCAN+U single point with density of states (40 atoms, 96 k-points, 539-point k-mesh for the density of states, spin-polarised): 15 min on 16 vCPUs (Intel Xeon)."]}}